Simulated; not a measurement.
{"formula": "Rb5UO6", "space_group": "C2/m", "property": "magnetic ground state among collinear orders", "method": {"name": "r²SCAN", "program": "dft", "known_error": "On insulators without a U in our tests, it told rightly whether a magnet has a net moment or is an antiferromagnet in 124 of 135, missed measured ordered moments by 0.4 μB on average, and gave an order to 9 of 22 that really have none. Its competing phases and elements may have used any of our builds. Put on one zero, their energies agreed within 0.13 meV per atom in nine of ten, but about one magnetic run in fifty ended in another state."}, "notes": ["The moments are spins alone, and a site's is that within a sphere whose radius is about 0.4 of its atom's shortest bond.", "A label such as O1 counts that element's sites, in the structure's order.", "The values leave out spin–orbit coupling.", "The ground state's two gaps alone don't show whether spin–orbit coupling has inverted the bands.", "By the formula's charges, its anions' p bands have holes, which r²SCAN tends to spread too far. A real crystal would probably trap those, on single anions or between two, and so have a wider gap."], "caution": "Some of these results are doubtful; see the notes after them.", "values": {"magnetic_order": "antiferromagnetic", "kind_of_order_is_decided_in_this_method": false, "net_moment_μB_per_formula_unit": 0.0, "site_moments_μB": {"U": [0.05, -0.05], "O1": [0.14, -0.14], "O2": [0.13, -0.13]}, "list_of_orders": [{"order": "the ground state's order (spins opposed in all of the O1–O1 pairs at 3.96 Å and all of the O2–O2 pairs at 4.23 Å)", "energy_meV_per_magnetic_atom": -0.1}, {"order": "spins opposed in all of the O1–O1 pairs at 3.96 Å and half of the O2–O2 pairs at 4.23 Å", "energy_meV_per_magnetic_atom": 0.0}, {"order": "spins opposed in none of the O1–O1 pairs at 3.96 Å and half of the O2–O2 pairs at 4.23 Å", "energy_meV_per_magnetic_atom": 0.0}, {"order": "parallel spins", "energy_meV_per_magnetic_atom": 0}]}, "structure": {"cell": {"a": 6.788, "b": 11.608, "c": 6.719, "beta": 109.93}, "sites": [["Rb", "2a", 0, 0, 0], ["Rb", "4g", 0, 0.3302, 0], ["Rb", "4h", 0, 0.1658, 0.5], ["U", "2d", 0, 0.5, 0.5], ["O", "4i", 0.3236, 0, 0.6968], ["O", "8j", 0.1886, 0.3764, 0.6974]], "relaxed_in": "r²SCAN", "starting_structure": "a calculated one from the Alexandria database"}, "ground_state": {"method": "r²SCAN", "program": "dft", "energy_above_hull_meV_per_atom": 39}, "notes_on_the_results": {"notes": ["By their coarse meshes of k-points, the list's energies can be several meV off.", "The magnetic order is undecided, since the lowest states are too close to rank with confidence. One of them has a net moment of 1.0 μB per formula unit, and the values are for another. Spins are parallel out to 2.99 Å, and opposed in all of the O1–O1 pairs at 3.96 Å and in none at 4.13 Å. Each spin is spread over several atoms or lies between them. The spin density's absolute value adds up to 1.21 μB per formula unit, and the moments within atomic spheres, without their signs, to 0.87. The state that counts as parallel spins has a net moment of 1.00 μB per formula unit.", "This is the lowest state found from 12 collinear starts. The list's distances and energies, per O, are from rougher runs with fewer k-points, on the structure relaxed from parallel spins. With the full k-points, and relaxed only where that promised a gain, this state lies 0.1 meV per O below parallel spins. Relaxing this order promised next to no gain, so its structure is the one to which the parallel start relaxed. The list leaves out the starts that lost their opposed spins, or that were compared only on other k-points, and some higher states. On the structure relaxed from parallel spins, this order lies 0.1 meV per O below them with the full k-points, and 0.1 below them with a finer mesh."]}}